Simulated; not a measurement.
{"formula": "La3Zn2Sb3O14", "space_group": "R-3m", "property": "refractive index and optical absorption", "method": {"name": "r²SCAN by independent particles, moved to HSE06's gap, without excitons, local fields, phonons or spin–orbit coupling", "program": "dft", "known_error": "In our tests on 54 crystals with direct gaps over 1.2 eV, it missed the refractive index measured below the gap by 3% on average, while Abbe numbers were about a quarter too high, and absorption near the edge was often only half the measured."}, "notes": ["If p, d or f levels of Sb form a band edge, spin–orbit coupling mixes them, which can brighten a weak or forbidden transition, though not one that parity forbids, and can shrink the spread between polarisations. r²SCAN misplaces the f levels of La, so the transitions from or to them are unreliable.", "The onsets share the error of HSE06's gap. In our tests on 31 oxides and halides of Zn, Cd, Ga, In, Ge, Sn or Sb, HSE06's gap was nearly always narrower than the measured one, by 0.55 eV on average.", "The remaining notes are on the crystal's structure and ground state.", "The gap in r²SCAN is typically 20 to 30% too narrow, by our tests."], "structure": {"cell": {"a": 7.55, "c": 17.551}, "sites": [["La", "9d", 0.5, 0, 0.5], ["Zn", "3a", 0, 0, 0], ["Zn", "3b", 0, 0, 0.5], ["Sb", "9e", 0.5, 0, 0], ["O", "6c", 0, 0, 0.1073], ["O", "18h", 0.1296, 0.8704, 0.6871], ["O", "18h", 0.1442, 0.8558, 0.4428]], "relaxed_in": "r²SCAN", "starting_structure": "a guess, made by putting other elements into another crystal's structure, and relaxing or resizing it with learned potentials"}, "values": {"refractive_index_at_long_wavelengths": 1.96, "electronic_permittivity": 3.85, "refractive_index_at_589_nm": 2.0, "refractive_index_at_589_nm_by_polarisation": {"across c": 1.99, "along c": 2.01}, "birefringence_at_long_wavelengths": 0.024, "birefringence_at_589_nm": 0.026, "abbe_number": 40, "onset_of_direct_absorption_at_1_per_μm_eV": 4.77, "onset_above_band_gap_eV": 0.77, "onset_of_direct_absorption_at_10_per_μm_eV": 5.33, "direct_absorption_at_589_nm_per_μm": 0, "efficiency_of_an_ideal_solar_cell_0.5_μm_thick_by_direct_absorption_percent": 0.0}, "ground_state": {"method": "r²SCAN", "program": "dft", "energy_above_hull_meV_per_atom": 0, "magnetic_order": "none"}, "notes_on_the_results": {"notes": ["Every transition is moved up by 1.05 eV, which makes the least direct gap 4.00 eV, as in HSE06. That is also its band gap.", "The transition across r²SCAN's least direct gap, at Γ, is forbidden or nearly so: its Kane energy 2|p|²/m is under 0.01 eV. The first transition at that point whose mean Kane energy is 1 eV or more lies 0.69 eV higher.", "Direct absorption that is under 1 per μm, but can still matter in a thick piece, begins at the least direct gap of 4.00 eV.", "Some polarisation reaches 1 per μm at 4.74 eV, and at 4.92 eV all of them do, a spread of 0.18 eV. By axis, it is first reached at 4.74 eV across c and 4.92 eV along c.", "Up to 11 eV, the mean ε₂, smoothed, has a peak of 5.4 at 9.8 eV."]}, "run_times": {"this_property": ["HSE06 single point with band energies (22 atoms, 50 k-points, bands at 2 k-points): 38 s on 16 vCPUs (AMD EPYC).", "r²SCAN single point with independent-particle optics, 2 runs (22 atoms, 4×4×4 k-mesh): 25 s (1 k-point for the optics, 70 empty bands) and 11 min (100 empty bands) on 4 vCPUs (AMD EPYC).", "Together these used 55 vCPU-minutes."]}}